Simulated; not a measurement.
{"material": "amorphous Co₇₃Zr₂₀Cr₇", "family": "amorphous magnets", "design": {"base": "Co", "second": "Cr", "second_percent": 7, "third": "Zr", "third_percent": 20, "fourth": null, "fourth_percent": 0}, "nominal_atomic_percent": {"Co": 73.0, "Cr": 7.0, "Zr": 20.0}, "method": "One cell of this glass, which learned potentials quenched from the melt and DFT then relaxed. One cell's values scatter about the glass's. So fast a quench leaves more disorder than a real glass has, and the composition may really crystallise or unmix. VASP then calculated the cells in r²SCAN at one k-point, with collinear spin from a ferromagnetic start. A cell counts as relaxed if no force is over 0.15 eV/Å. A learned potential proposes how the ions follow a strain, and directions in which it slides are pinned. That can leave one cell's modulus a fifth too high. The moduli are Voigt's averages, an upper bound. Neighbours are counted within the mean of their solid-angle shells, and their means are over the atoms. The mean bond length averages each kind of bond's median. The formation energy is from the elements' crystals and molecules, whose runs had their own cutoff and k-meshes, with no correction.", "check_against_measurements": {"summary": "Against 43 measurements on amorphous films, ribbons and bulk glasses of Fe, Co and Ni, this method's saturation magnetisation was 0.03 T high on average, and its root-mean-square error in a change was 0.20 T. Over amorphous metals of all sorts, those errors were 3% high and 9% for 31 densities, and 9% low and 17% for 58 Young's moduli. Nothing else was compared for such magnets. Most of those magnetisations were measured at room temperature, while the calculation is at 0 K, so an alloy that has a moment here may have a low Curie temperature, or be no ferromagnet at all. Iron alloys with Cr or Mo came out 0.25 T too high on average, and up to 0.43.", "properties": {"saturation magnetisation μ₀Mₛ": {"bar": "missed, with an error in a change of 0.20 T, against a bar of 0.15 and 0.52 for predicting no change", "least_change_taken_as_resolved": "0.21 T"}, "density": {"bar": "missed, with an error in a change of 9%, against a bar of 5.5% and 80% for predicting no change", "least_change_taken_as_resolved": "10%"}, "Young's modulus": {"bar": "missed, with an error in a change of 17% (20% among films), against a bar of 11% and 81% for predicting no change", "least_change_taken_as_resolved": "22%"}}}, "caution": "Some of these results are doubtful; see the notes after them.", "atoms_in_the_cell": {"Co": 74, "Cr": 7, "Zr": 20}, "density_g_per_cm3": 8.096, "youngs_modulus_gpa": 131.332, "mean_coordination": 12.396, "mean_bond_length_angstrom": 2.646, "formation_energy_ev_per_atom": 0.03, "bulk_modulus_gpa": 148.268, "shear_modulus_gpa": 48.556, "failures": ["The run was lost."], "structure_from_the_learned_potential": {"cubic_cell_side_angstrom": 10.966, "positions_angstrom": {"Co": [[7.812, 7.705, 6.853], [5.218, 8.724, 3.537], [10.081, 5.683, 3.65], [10.228, 8.49, 9.775], [6.74, 4.384, 6.005], [3.556, 5.73, 8.581], [4.213, 1.464, 4.312], [0.28, 2.424, 8.931], [3.549, 8.018, 5.04], [3.684, 8.436, 7.554], [9.993, 10.092, 0.602], [4.739, 1.454, 8.707], [0.956, 2.921, 6.702], [9.393, 0.419, 5.159], [4.905, 10.732, 2.369], [2.944, 9.981, 3.575], [2.224, 3.108, 4.587], [8.729, 5.766, 1.626], [0.787, 4.767, 8.246], [7.064, 0.877, 9.066], [4.618, 6.313, 0.488], [3.193, 10.361, 0.821], [8.691, 1.823, 3.384], [3.744, 1.68, 0.122], [7.289, 3.271, 8.396], [3.256, 2.081, 6.658], [8.466, 8.209, 0.701], [3.131, 5.428, 4.504], [8.083, 4.297, 3.712], [6.546, 6.896, 2.073], [4.275, 3.94, 0.566], [7.745, 2.884, 1.558], [10.102, 7.269, 5.441], [2.405, 5.353, 10.563], [8.536, 9.159, 4.959], [1.199, 9.433, 10.894], [2.909, 8.214, 1.766], [9.411, 10.463, 2.95], [7.858, 4.332, 10.601], [8.18, 2.586, 5.451], [10.521, 2.966, 4.638], [3.197, 10.722, 9.305], [9.828, 6.744, 7.97], [9.851, 3.666, 2.303], [5.578, 4.703, 9.758], [4.552, 3.625, 5.331], [5.686, 5.131, 3.904], [10.748, 10.849, 9.26], [0.905, 10.237, 2.297], [2.671, 5.682, 1.846], [7.74, 10.382, 6.899], [6.044, 8.95, 5.767], [8.478, 10.182, 9.612], [0.835, 5.021, 5.356], [1.073, 4.586, 3.034], [0.8, 6.757, 9.522], [1.695, 9.35, 6.013], [6.275, 2.808, 3.841], [7.449, 9.108, 2.707], [2.206, 3.297, 1.187], [3.912, 3.675, 2.938], [6.124, 2.505, 10.591], [7.918, 7.958, 9.199], [1.513, 0.616, 7.729], [10.08, 1.301, 1.62], [1.419, 9.204, 8.468], [5.484, 7.091, 9.114], [5.314, 0.116, 10.666], [2.843, 1.236, 2.444], [9.576, 7.949, 2.973], [10.84, 9.441, 4.477], [9.548, 4.24, 8.843], [5.368, 1.981, 1.884], [2.792, 4.467, 6.706]], "Cr": [[7.0, 6.424, 10.784], [9.306, 6.242, 10.182], [6.213, 4.549, 1.644], [4.375, 6.718, 2.971], [5.023, 3.942, 7.675], [7.431, 5.664, 8.277], [0.781, 2.3, 2.625]], "Zr": [[7.466, 0.222, 1.11], [1.135, 0.715, 4.959], [10.121, 9.352, 7.194], [6.78, 0.093, 4.225], [1.191, 1.052, 0.048], [1.591, 6.945, 6.953], [2.761, 3.112, 9.173], [5.051, 6.493, 6.387], [3.099, 7.971, 10.032], [3.89, 10.541, 6.146], [1.433, 7.428, 3.83], [9.063, 1.978, 10.311], [7.547, 6.826, 4.378], [5.826, 9.567, 8.48], [9.388, 4.782, 6.32], [9.472, 1.541, 7.358], [0.268, 7.277, 1.063], [0.117, 4.224, 0.126], [6.165, 1.646, 6.634], [5.645, 8.758, 0.656]]}}, "structure_relaxed_by_dft": {"cubic_cell_side_angstrom": 11.034, "positions_angstrom": {"Co": [[7.979, 7.894, 7.024], [5.141, 8.866, 3.711], [10.095, 5.549, 3.766], [10.343, 8.578, 9.625], [6.798, 4.264, 5.994], [3.403, 5.902, 8.566], [4.179, 1.557, 4.337], [0.272, 2.502, 8.997], [3.429, 8.06, 5.031], [3.715, 8.52, 7.562], [10.079, 10.193, 0.35], [4.939, 1.87, 9.132], [0.954, 3.021, 6.752], [9.539, 0.328, 5.04], [4.826, 10.752, 2.415], [2.773, 10.046, 3.597], [2.207, 3.175, 4.487], [8.89, 5.818, 1.704], [0.715, 4.905, 8.334], [7.098, 0.818, 9.168], [4.674, 6.258, 0.485], [3.121, 10.425, 0.848], [8.951, 1.844, 3.481], [3.785, 1.642, 0.317], [7.402, 3.215, 8.512], [3.254, 2.149, 6.717], [8.576, 8.343, 0.764], [3.115, 5.482, 4.585], [8.158, 4.175, 3.856], [6.83, 6.903, 2.225], [4.203, 3.921, 0.344], [7.648, 2.497, 1.745], [10.167, 7.281, 5.537], [2.43, 5.495, 10.607], [8.63, 9.209, 4.964], [1.258, 9.521, 10.763], [2.901, 8.337, 1.825], [9.423, 10.185, 2.736], [8.112, 4.245, 10.819], [8.142, 2.356, 5.567], [10.537, 3.121, 4.66], [3.315, 0.076, 9.056], [9.944, 6.786, 7.866], [9.689, 3.678, 2.153], [5.822, 4.646, 10.022], [4.493, 3.687, 5.368], [5.761, 5.18, 4.059], [10.963, 10.959, 9.212], [0.853, 10.342, 2.175], [2.647, 5.73, 1.815], [7.722, 10.658, 6.702], [6.198, 9.07, 5.748], [8.641, 10.259, 9.417], [0.831, 5.057, 5.447], [1.001, 4.611, 2.972], [0.939, 6.955, 9.574], [1.648, 9.428, 5.956], [6.267, 2.857, 3.933], [7.305, 9.088, 2.955], [2.299, 3.261, 1.364], [3.97, 3.838, 2.951], [6.354, 2.502, 10.84], [7.937, 8.022, 9.377], [1.502, 0.754, 7.647], [9.875, 1.113, 1.549], [1.618, 9.491, 8.361], [5.501, 6.967, 9.16], [5.165, 11.011, 10.605], [2.822, 1.22, 2.511], [9.487, 7.794, 3.051], [11.008, 9.517, 4.287], [9.622, 4.16, 8.968], [5.354, 1.994, 1.996], [2.782, 4.554, 6.753]], "Cr": [[7.156, 6.387, 10.942], [9.541, 6.303, 10.249], [6.295, 4.541, 1.698], [4.489, 6.729, 2.999], [5.089, 4.163, 7.82], [7.49, 5.676, 8.29], [0.551, 2.139, 2.683]], "Zr": [[7.42, 0.018, 0.97], [1.161, 0.801, 4.989], [10.258, 9.501, 7.094], [6.813, 0.238, 4.171], [1.153, 1.132, 0.113], [1.611, 7.062, 6.971], [2.682, 3.165, 9.178], [5.049, 6.554, 6.392], [3.273, 8.175, 10.071], [3.915, 10.577, 6.067], [1.331, 7.321, 3.844], [9.171, 1.9, 10.42], [7.685, 6.748, 4.65], [5.948, 9.554, 8.487], [9.409, 4.642, 6.477], [9.564, 1.469, 7.423], [0.252, 7.526, 1.048], [0.188, 4.317, 0.207], [6.001, 1.742, 6.766], [5.659, 8.687, 0.814]]}}, "notes_on_the_results": {"known_limit": "This method's moduli of metallic glasses are probably too high for r²SCAN, because DFT's stresses are taken along the ions' moves that a learned potential proposes. "}, "run_times": ["melt and quench on the learned potential PET-OMat-S 1.0 (with VASP's single points, to correct its pressure), 4 runs (99 to 101 atoms): 2,657 to 7,202 s each on 16 vCPUs (AMD EPYC, Intel Xeon).", "r²SCAN relaxation in VASP, 4 runs (99 to 101 atoms): 3,520 to 10,065 s each on 16 vCPUs (AMD EPYC, Intel Xeon).", "r²SCAN elastic constants in VASP, 4 runs (99 to 101 atoms): 3,867 to 9,136 s each on 16 vCPUs (AMD EPYC, Intel Xeon)."]}